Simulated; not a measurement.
{"step": "ZrCp2* + H* → Zr(Cp)* + CpH*", "abbreviations": {"CpH": "cyclopentadiene, C5H6", "Cp": "cyclopentadienyl, C5H5"}, "face": "ZrSi₂(021)", "about": "Part of a network of reactions for the thermal atomic layer deposition of ZrSi2 on itself. The slab was cut from the crystal at rev-vdW-DF2's lattice (a = 3.698, b = 14.789, c = 3.674 Å), and is 8.9 Å thick, with its lowest 56% of atoms held and Si outermost. In rev-vdW-DF2 it had the lowest surface energy, by only 2.8%, of 36 endings of 9 low-index faces that aren't polar, each in its smallest cell, at chemical potentials midway between those of the film's equilibria with its two neighbouring solids. In rev-vdW-DF2's tests of this slab with Cl, CO and an adatom, a finer k-mesh than the energies' moved an energy of adsorption by up to 0.02 eV (1.3%), a wider cell (where the site was the same) by 0.03 eV (2.3%), and more held layers by 0.10 eV (7.1%), where the percentages are of those energies' mean size. By rev-vdW-DF2's static energies this ending would take up more Si even at the film's Si-poor limit, so a lone fragment here binds to a face that would probably be partly covered.", "method": "Plane-wave PAW DFT in our DFT code. rev-vdW-DF2 made the structures and vibrations, from starts that learned potentials proposed, and r²SCAN+rVV10, optB88-vdW and RPBE are single points on those structures. optB88-vdW is close kin to rev-vdW-DF2, so their agreement shows little, and RPBE has no dispersion, so it binds large fragments too weakly. A star marks what is adsorbed. Each fragment is alone in its cell on a clean face, where a film that grows is crowded and rough. Energies are electronic, with no zero-point energy unless they say so. The slab is Zr30Si60, with its lowest 50 atoms held, in a cell of 1.53 nm² by 27.5 Å, with a dipole correction. Its k-mesh is 2×2 shifted for structures and 2×2 shifted for energies, which are extrapolated from a Gaussian smearing of 0.2 eV. Each energy had a search for lower electronic states. rev-vdW-DF2's also tested for a magnet, and the other methods have spin only where it found one. Wavenumbers are with the slab held still, so by the reduced mass the stretch of a bond to one of its atoms is too low, by up to about half where that atom is much the lighter. Reactants and products are each at their lowest found, and apart, from runs that aren't among those timed here. Atoms count as bonded within 1.22 times the sum of their covalent radii plus 0.1 Å, and hollows of different stacking aren't told apart.", "search": "The learned potential PET-MAD began 64 scans, and refined the lowest. Another learned potential climbed from 32 copies of the lowest tops. DFT tried 2 of the lowest paths, and a lower one may exist. Moves between sites and conformers are taken to be faster than the step. One calculator jumped between all these structures, which is the likely cause of any warning on its trajectory's energy.", "known_errors": ["Against 15 barriers of small molecules on Ru, Rh, Ir and NiAl, derived from measurements (three are those of functionals that match molecular beams, one of them RPBE), the mean absolute error was 0.41 eV (46% of the mean size) in rev-vdW-DF2, 0.50 (55%) in r²SCAN+rVV10, 0.35 (39%) in optB88-vdW and 0.16 (18%) in RPBE. On average rev-vdW-DF2 put the 7 from the gas 0.56 eV (77%) too low, the 5 splittings on the surface 0.29 eV (31%) too low and the 3 recombinations 0.28 eV (22%) too high. In rev-vdW-DF2, 29 differences between them of over 0.2 eV (0.87 on average) were 58% off, and 86% had the right sign. So rev-vdW-DF2 missed our pass mark (0.2 eV and 25%, with differences under 50% off and 85% right in sign). RPBE met it. Trends between faces are barely tested. No measured case had a halogen, a precursor or a large ligand, or was on Mo or a silicide.", "In all 26 whole reactions that were checked against tabulated enthalpies (of metal halides, carbonyls and RuO₄), all four methods put the way from the gaseous precursor to the film too far uphill, by a mean 1.6 to 1.9 eV a molecule (47% to 57% of the mean size). Their spread doesn't show this error, and how it's shared among the steps is unknown.", "A random 162 steps were searched again on PET-MAD alone, about three times as hard and from another seed. In rev-vdW-DF2 its top was over 0.1 eV lower (about 14% of a typical barrier) in 24, and that much higher in 11. Only 10 of the lower ones were converged saddles that lead to the products, and those were at most 0.5 eV lower.", "As a test of the program alone, VASP made r²SCAN+rVV10 single points on the same structures for 1099 steps of smaller fragments without spin. Its barriers differed from our DFT code's by a mean 0.004 eV (0.6% of their mean size), and by at most 0.03."], "outcome": "On the lowest proposed path DFT couldn't converge this step's saddle, so the barrier is only an estimate, which may be too high or too low. The top is no stationary point: DFT relaxed it with its reacting coordinates held where PET-MAD's path was highest, and with springs on any other bond within the adsorbate that was about to part. Its distances from the slab were held too, as a first relaxation slid away from that point or was otherwise unsound. ", "reaction_energy_eV": {"rev-vdW-DF2": -0.17, "r²SCAN+rVV10": -0.2, "optB88-vdW": -0.09, "RPBE": -0.06, "range": "0.14 eV, 108% of their mean size (0.11 eV without RPBE)", "signs": "agree"}, "in_rev-vdW-DF2": {"apart": {"ZrCp2*": "Zr to 2 Si and 2 Zr", "H*": "H to 1 Si and 1 Zr", "Zr(Cp)*": "Zr to 4 Si and 2 Zr", "CpH*": "C to 1 Si (×2)"}, "at_the_top": {"bonds_to_the_slab_Å": {"Zr1–Si(s)": [2.64, 2.67], "Zr1–Zr(s)": [3.48, 3.73], "H22–Si(s)": [1.77], "H22–Zr(s)": [2.17]}, "own_bonds_Å": {"Zr1–C2": 2.61, "Zr1–C4": 2.6, "C2–C4": 1.42, "Zr1–C6": 2.51, "C4–C6": 1.41, "Zr1–C8": 2.51, "C6–C8": 1.43, "Zr1–C10": 2.6, "C2–C10": 1.42, "C8–C10": 1.42, "Zr1–C12": 2.79, "C12–C14": 1.4, "Zr1–C16": 2.81, "C14–C16": 1.44, "Zr1–C18": 2.64, "C16–C18": 1.4, "Zr1–C20": 2.56, "C12–C20": 1.42, "C18–C20": 1.42}, "bader_charge_e": 0.19, "bader_charges_e": {"Zr1": 1.63, "C2": -0.17, "C4": -0.13, "C6": -0.15, "C8": -0.16, "C10": -0.13, "C12": -0.13, "C14": -0.11, "C16": -0.17, "C18": -0.15, "C20": -0.15}, "work_function_eV": {"clean": 4.93, "with_it": 4.04}, "d_band_centre_of_the_bonded_atoms_when_clean_eV": 1.3, "largest_move_of_a_slab_atom_Å": 0.23, "wavenumbers_cm-1": "420i 30i 35 58 68 86 87 100 126 163 174 196 214 257 275 298 562 574 580 595 706 721 777 780 783 790 800 820 824 828 830 842 877 881 887 977 994 1012 1037 1043 1051 1056 1063 1127 1134 1157 1242 1245 1343 1359 1365 1376 1420 1425 1434 1443 3082 3111 3112 3126 3128 3134 3136 3139 3151 3159"}}, "notes": ["Whatever has over nine atoms other than H is in a wider cell than the rest. Each energy is taken against its own cell's clean slab."], "run_times": ["a search for a fragment's poses with the learned potential PET-MAD (111 atoms): 997 s on 16 vCPUs (AMD EPYC).", "a search for a step's saddles with the learned potential PET-MAD (112 atoms): 5,461 s on 16 vCPUs (Intel Xeon).", "rev-vdW-DF2 search for a saddle and its ends in our DFT code, with the learned potential PET-MAD choosing the steps (112 atoms): 7,013 s on 16 vCPUs (AMD EPYC).", "rev-vdW-DF2 relaxation of a slab in our DFT code (90 atoms): 52 s on 16 vCPUs (AMD EPYC).", "rev-vdW-DF2 single point on a slab in our DFT code, with a search for lower electronic states, 3 runs (90 to 112 atoms): 38 to 693 s each on 16 vCPUs (AMD EPYC, Intel Xeon).", "r²SCAN+rVV10 single point on a slab in our DFT code, with a search for lower electronic states, 2 runs (90 to 112 atoms): 109 to 129 s each on 16 vCPUs (AMD EPYC).", "optB88-vdW single point on a slab in our DFT code, with a search for lower electronic states, 2 runs (90 to 112 atoms): 42 to 51 s each on 16 vCPUs (Intel Xeon).", "RPBE single point on a slab in our DFT code, with a search for lower electronic states, 2 runs (90 to 112 atoms): 39 to 83 s each on 16 vCPUs (AMD EPYC, Intel Xeon).", "searches for saddles and their ends with a learned potential, and not DFT (112 atoms): 30 s on one shared H100.", "rev-vdW-DF2 relaxation of a held top in our DFT code, with the learned potential PET-MAD choosing the steps (112 atoms): 181 s on 16 vCPUs (Intel Xeon).", "rev-vdW-DF2 force constants of an adsorbate by finite differences in our DFT code, 4 runs (112 atoms): 711 to 1,200 s each on 16 vCPUs (AMD EPYC, Intel Xeon)."]}